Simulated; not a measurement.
{"formula": "Ca2Rh3CuSb4", "space_group": "P-4m2", "property": "electric field gradients and quadrupole couplings", "method": {"name": "r²SCAN", "program": "dft", "known_error": "In our tests on 74 crystals, 83 quadrupole couplings of various elements lay typically 10% from the measured ones, and within 25% four times in five, though small ones can be far off."}, "notes": ["The gradients are for atoms at rest. Vzz is the tensor's principal value of largest size. A coupling is the size of eQVzz/h, for the isotope's tabulated quadrupole moment Q (Stone, IAEA, INDC(NDS)-0833, 2021). A site's number counts its element's sites in the structure's order.", "Spin–orbit coupling is left out, which can move the gradients at and beside Sb. In our tests it moved some heavy elements' by next to nothing, and Bi's in Bi₂Se₃ by over half."], "caution": "Some of these results are doubtful; see the notes after them.", "structure": {"cell": {"a": 4.518, "c": 10.487}, "sites": [["Ca", "2g", 0, 0.5, 0.2419], ["Rh", "1a", 0, 0, 0], ["Rh", "2g", 0, 0.5, 0.6238], ["Cu", "1b", 0.5, 0.5, 0], ["Sb", "1c", 0.5, 0.5, 0.5], ["Sb", "1d", 0, 0, 0.5], ["Sb", "2g", 0, 0.5, 0.8707]], "relaxed_in": "r²SCAN", "starting_structure": "a calculated one from the Alexandria database"}, "values": {"sites": {"Ca": {"Vzz_1e21_V_per_m2": 0.68, "asymmetry": 0.92, "isotope": "43Ca", "quadrupole_coupling_size_MHz": 0.67, "highest_NQR_line_MHz": 0.13}, "Rh1": {"Vzz_1e21_V_per_m2": 0.3, "asymmetry": 0.0}, "Rh2": {"Vzz_1e21_V_per_m2": -4.37, "asymmetry": 0.1}, "Cu": {"Vzz_1e21_V_per_m2": 0.41, "asymmetry": 0.0, "Vzz_axis": "along c", "isotope": "63Cu", "quadrupole_coupling_size_MHz": 2.19, "highest_NQR_line_MHz": 1.09}, "Sb1": {"Vzz_1e21_V_per_m2": -15.6, "asymmetry": 0.0, "isotope": "121Sb", "quadrupole_coupling_size_MHz": 205, "highest_NQR_line_MHz": 61.5}, "Sb2": {"Vzz_1e21_V_per_m2": -15.5, "asymmetry": 0.0, "isotope": "121Sb", "quadrupole_coupling_size_MHz": 203, "highest_NQR_line_MHz": 61.0}, "Sb3": {"Vzz_1e21_V_per_m2": -2.67, "asymmetry": 0.74, "isotope": "121Sb", "quadrupole_coupling_size_MHz": 35.1, "highest_NQR_line_MHz": 9.7}}}, "ground_state": {"method": "r²SCAN", "program": "dft", "energy_above_hull_meV_per_atom": 89, "magnetic_order": "none"}, "notes_on_the_results": {"notes": ["By Löwdin's projections, Cu's d orbitals hold 9.76 electrons, and dxy + dx²−y² − (dxz + dyz)/2 − dz² is 0.00, with z along the axis of Vzz. These counts move charge from anions to cations, so they compare only between sites with like neighbours, and to about 0.03 electron. A positive imbalance makes Vzz more positive, but uneven p orbitals, which aren't counted, often outweigh it.", "At Ca, Rh1, Rh2, Sb1, Sb2 and Sb3, a coarser mesh of k-points may change the gradient by up to a quarter, or by 0.04 × 10²¹ V/m² where it is small.", "Where the asymmetry is near 1, Vzz's sign and axis say little."]}, "run_times": {"this_property": ["r²SCAN single point with electric field gradients (10 atoms, 1,960 k-points): 34 s on 16 vCPUs (AMD EPYC).", "r²SCAN single point with electric field gradients (10 atoms, 864 k-points): 75 s on 4 vCPUs (AMD EPYC).", "r²SCAN single point (10 atoms, 432 k-points): 55 s on 4 vCPUs (AMD EPYC).", "Together these used 18 vCPU-minutes."]}}